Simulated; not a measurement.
{"formula": "Sr2Pd6InP", "space_group": "Pmmn", "property": "relaxed structure and formation energy", "method": {"name": "r²SCAN", "program": "dft", "known_error": "On alloys and other crystals with few anions or none in our tests, it missed measured formation enthalpies by 0.05 eV per atom and volumes by 1.5% on average. Its competing phases and elements may have used any of our builds. Put on one zero, their energies agreed within 0.13 meV per atom in nine of ten, but about one magnetic run in fifty ended in another state."}, "notes": ["A learned potential took the relaxation's first steps, and DFT finished it. No distortion of lower symmetry was looked for, except any that an order of spins or orbitals brings, so the crystal may be unstable against one.", "The hull is built from a list of measured and predicted phases of these elements, in the same method. Most of those were relaxed by a learned potential and then loosely by DFT, which in a few left the potential's cell as it was.", "In our tests the cohesive energies of 22 transition metals missed by 0.4 eV per atom on average, and a compound carries its elements' errors in proportion.", "The states at the Fermi level are averaged over about 0.1 eV.", "A label such as Pd1 counts that element's sites, in the structure's order.", "Our list of phases has no other structure of this formula, so none was compared."], "values": {"formation_energy_eV_per_atom": -0.693, "energy_above_hull_meV_per_atom": 69, "cohesive_energy_eV_per_atom": 4.09, "band_gap_eV": 0.0, "states_at_fermi_level_per_eV_per_atom": 0.37, "unenhanced_sommerfeld_coefficient_mJ_per_K2_per_mol_of_atoms": 0.88, "density_g_per_cm3": 7.64, "volume_Å3_per_atom": 20.85, "magnetic_order": "none", "dimensions_of_bonding": 3, "is_polar": false, "nearest_neighbours_Å": {"Pd–P": 2.3, "Pd–In": 2.65, "Sr–Pd": 3.06}, "neighbours": {"Sr": "11 Pd at 3.06 to 3.55 Å and 2 In at 3.54 Å", "Pd1": "1 P at 2.37 Å, 1 In at 2.70 Å, 4 Pd (2 at 2.78 and 2 at 2.80 Å) and 3 Sr (1 at 3.14 and 2 at 3.20 Å)", "Pd2": "1 P at 2.30 Å, 1 In at 2.65 Å, 2 Pd at 2.86 and 2.90 Å and 4 Sr (2 at 3.06 and 2 at 3.44 Å)", "Pd3": "1 P at 2.33 Å, 6 Pd at 2.72 to 3.04 Å, 1 In at 2.74 Å and 4 Sr (2 at 3.42 and 2 at 3.55 Å) [1 more Pd at 3.54 Å]", "In": "6 Pd (2 at 2.65, 2 at 2.70 and 2 at 2.74 Å) and 4 Sr at 3.54 Å", "P": "6 Pd (2 at 2.30, 2 at 2.33 and 2 at 2.37 Å)"}, "lowest_mixture_of_other_formulas": [{"formula": "SrPd3P", "space_group": "I4_1md", "share_of_atoms": 0.5, "formation_energy_eV_per_atom": -0.86, "structure_is_from": "OQMD"}, {"formula": "SrPd2", "space_group": "Fd-3m", "share_of_atoms": 0.2, "formation_energy_eV_per_atom": -0.661, "structure_is_from": "the Materials Project"}, {"formula": "SrPd3In2", "space_group": "P6mm", "share_of_atoms": 0.2, "formation_energy_eV_per_atom": -0.719, "structure_is_from": "our own calculations"}, {"formula": "Pd2In", "space_group": "Pnma", "share_of_atoms": 0.1, "formation_energy_eV_per_atom": -0.566, "structure_is_from": "the Materials Project"}], "energy_above_that_mixture_meV_per_atom": 69}, "structure": {"origin_choice": 2, "cell": {"a": 5.758, "b": 8.89, "c": 8.147}, "sites": [["Sr", "4e", 0.25, 0.5178, 0.2227], ["Pd", "4e", 0.25, 0.5035, 0.6076], ["Pd", "4f", 0.002, 0.25, 0.0639], ["Pd", "4f", 0.0138, 0.25, 0.4987], ["In", "2a", 0.25, 0.25, 0.7904], ["P", "2b", 0.25, 0.75, 0.7176]], "relaxed_in": "r²SCAN", "before_relaxation": {"source": "a calculated one from the Alexandria database", "space_group": "Pmmn", "origin_choice": 2, "cell": {"a": 5.821, "b": 9.008, "c": 8.163}, "sites": [["Sr", "4e", 0.25, 0.5204, 0.2226], ["Pd", "4e", 0.25, 0.5041, 0.6092], ["Pd", "4f", 0.0034, 0.25, 0.0685], ["Pd", "4f", 0.0145, 0.25, 0.4994], ["In", "2a", 0.25, 0.25, 0.7929], ["P", "2b", 0.25, 0.75, 0.7152]]}}, "notes_on_the_results": {"notes": ["The formation energy is relative to fcc Sr (ferromagnetic in r²SCAN, unlike the real metal; the moments lower that metal by about 8 meV per Sr atom), fcc Pd (ferromagnetic in r²SCAN, unlike the real metal; the moments lower that metal by about 10 meV per Pd atom), tetragonal In and black P (measured enthalpies usually start from red P or else from white P, which lies higher).", "No lower state came from starting with parallel spins."]}, "run_times": {"relaxation_and_ground_state": ["The learned potential PET-MAD, first guess at the structure, which DFT may not use (20 atoms): 19 s on 4 vCPUs (AMD EPYC).", "r²SCAN single point, 2 runs (20 atoms): 40 s (72 k-points, light settings) and 52 s (24 k-points, spin-polarised) on 4 vCPUs (Intel Xeon).", "r²SCAN single point, 3 runs (20 atoms): from 10 s (72 k-points, spin-polarised, light settings) to 26 s (210 k-points) on 16 vCPUs (Intel Xeon), summing to 51 s.", "r²SCAN relaxation (20 atoms, 90 k-points, 5 steps): 32 s on 16 vCPUs (Intel Xeon).", "r²SCAN single point with band energies (20 atoms, 120 k-points, bands at 116 k-points): 58 s on 16 vCPUs (Intel Xeon).", "Together these used 45 vCPU-minutes."]}}